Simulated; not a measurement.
{"formula": "BaCe2O4", "space_group": "Pnma", "property": "magnetic ordering temperature, exchange couplings and magnons", "method": {"name": "r²SCAN+U (U = 1 eV on Ce) fit to collinear orders' energies, with a classical Monte Carlo", "program": "The DFT code and UppASD 6.0.2", "known_error": "Our tests had too few crystals with such spins to give its error."}, "notes": ["These values belong to the calculated collinear order, which may well not be the real one, and another order would have others.", "The couplings are from the energies of collinear orders, with the relaxed crystal held. 24 runs were made, in cells of up to 56 atoms. The k-meshes have 20 to 40 points.", "The Curie–Weiss temperature is much rougher than an ordering temperature, and can have the wrong sign where couplings compete.", "With the same couplings, quantum spins S would have mean-field and Curie–Weiss temperatures (S + 1)/S times as large as these classical ones.", "With a U the couplings and magnons may still be too strong. Classical spins order too low, which can hide that in the temperature.", "An element's sites are numbered as they come in the structure.", "The remaining notes are on the crystal's structure and ground state.", "In our tests on UO₂, CeO₂ and CeF₃, the gap in r²SCAN+U was about 1 to 3 eV too narrow (against the measured gaps in Chen and Kaltsoyannis, J. Phys. Chem. C 126, 11426, 2022; Lukens et al., Chemical Science, 2023; and Itoh et al., Journal of Luminescence, 2009).", "r²SCAN+U can choose the wrong magnetic order, or give one to a crystal that really has none."], "caution": "Some of these results are doubtful; see the notes after them.", "values": {"curie_temperature_K": null}, "structure": {"cell": {"a": 10.675, "b": 3.645, "c": 12.57}, "sites": [["Ba", "4c", 0.249, 0.25, 0.1472], ["Ce", "4c", 0.0766, 0.25, 0.8878], ["Ce", "4c", 0.0795, 0.25, 0.3874], ["O", "4c", 0.0706, 0.25, 0.5765], ["O", "4c", 0.2878, 0.25, 0.8256], ["O", "4c", 0.3768, 0.25, 0.5181], ["O", "4c", 0.4857, 0.25, 0.2834]], "relaxed_in": "r²SCAN+U (U = 1 eV on Ce)", "starting_structure": "a calculated one from the Materials Project"}, "ground_state": {"method": "r²SCAN+U", "program": "dft", "energy_above_hull_meV_per_atom": 0, "magnetic_order": "ferromagnetic", "kind_of_order_is_decided_in_this_method": false}, "notes_on_the_results": {"notes": ["Because of the f moments of Ce, none of the figures below is given as a value.", "They are fitted to E = −Σ J e·e over pairs of unit vectors, so a positive J favours parallel spins. There are 16 couplings, out to 7.3 Å, which take in those of longer bonds. Of the couplings, 4 are too small to tell from none, and taken as none. The fit has no separate term for 4 bonds within that reach. The fit misses the energies by 0.01 meV per spin, where those energies span 0.93 meV per spin. The spins are Ce1 1.0 and Ce2 1.0 μB, by the orders' net moments. Spin–orbit coupling is left out, and the functional describes the f moments of Ce badly, so what follows may be far from the truth. One of the orders lies 0.48 meV per spin below the calculated order.", "The chief couplings in meV, each with the first atom's number of such neighbours: Ce1–Ce1 −0.33 (2 at 3.64 Å), +0.05 (2 at 3.73 Å), +0.02 (2 at 6.36 Å); Ce2–Ce2 −0.31 (2 at 3.64 Å), +0.07 (2 at 3.77 Å), +0.01 (2 at 6.36 Å); Ce1–Ce2 +0.12 (2 at 4.10 Å), −0.03 (2 at 4.25 Å), +0.02 (1 at 6.01 Å), −0.02 (1 at 6.07 Å), +0.03 (2 at 6.28 Å).", "All of one atom's couplings add up to: Ce1 −0.29, Ce2 −0.22 meV.", "Cooled in UppASD, the model ends in a spiral or canted state, 0.50 meV per spin below this order. In that state the Ce1–Ce1 pairs at 3.64 Å that are parallel in this order have a mean cosine of −0.97, and the Ce2–Ce2 pairs at 3.64 Å that are parallel in this order have a mean cosine of −0.97.", "In a classical Monte Carlo (UppASD) the cooled state orders at 1.1 K, against 2.9 K in mean field. That state isn't the collinear order that was calculated. In one direction its order has next to no stiffness, since its layers or chains are hardly coupled or since couplings cancel, and a lone layer or chain of such spins never quite orders. So the Monte Carlo's figure is only an estimate: the temperature at which the order spreads across the finite sample that was simulated, or across one of its layers. Whether and where the real crystal orders would depend on its anisotropy and on quantum fluctuations, which are left out. The Curie–Weiss temperature is −0.98 K.", "The remaining notes are on the crystal's structure and ground state.", "Learned potentials relaxed some other structures of this formula and put them higher, and DFT didn't calculate them, so one may still be lower.", "The magnetic order is undecided, since the lowest states are too close to rank with confidence.", "The gap depends on the order: in r²SCAN+U and on the same k-points, another state, with opposed spins and no net moment, has a gap that is 0.12 eV wider."]}, "run_times": {"this_property": ["r²SCAN+U single point, 24 runs (spin-polarised): from 60 s (28 atoms, 40 k-points) to 11 min (56 atoms, 24 k-points) on 16 vCPUs (AMD EPYC), summing to 83 min.", "UppASD, classical Heisenberg Monte Carlo temperature scan with the model's ground state (8 spins and 56 couplings per cell, supercells of some thousands of spins): 45 s on 16 vCPUs (AMD EPYC).", "Together these used 22 vCPU-hours."]}}